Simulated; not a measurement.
{"formula": "LiFeSiO4", "space_group": "Pc", "property": "magnetic ordering temperature, exchange couplings and magnons", "method": {"name": "r²SCAN+U (U = 2.5 eV on Fe) fit to collinear orders' energies, with a classical Monte Carlo", "program": "The DFT code and UppASD 6.0.2", "known_error": "On oxides and fluorides with a U it was mostly too low, and came within a quarter of the measured ordering temperature for 7 of 9 in our first test but only 1 of 11 in a second, where it gave 0.1 to 2 times the measured one, and it was far too high for a ferromagnetic iodide."}, "notes": ["The couplings are from the energies of collinear orders, with the relaxed crystal held. 17 runs were made, in cells of up to 28 atoms. The k-meshes have 24 to 54 points.", "The magnons are from linear spin-wave theory without anisotropy.", "The Curie–Weiss temperature is much rougher than an ordering temperature, and can have the wrong sign where couplings compete.", "A coupling's neighbours are the number of such pairs that an atom of its first site has, on average.", "With the same couplings, quantum spins S would have mean-field and Curie–Weiss temperatures (S + 1)/S times as large as these classical ones.", "With a U the couplings and magnons may still be too strong. Classical spins order too low, which can hide that in the temperature.", "The remaining notes are on the crystal's structure and ground state.", "In our tests on oxides, the gap in r²SCAN with a U missed measured ones by 0.5 eV on average, and was about as often too wide as too narrow.", "r²SCAN+U can choose the wrong magnetic order, or give one to a crystal that really has none."], "structure": {"cell": {"a": 4.966, "b": 5.541, "c": 7.764, "beta": 128.98}, "sites": [["Li", "2a", 0, 0.1655, 0], ["Fe", "2a", 0.2467, 0.336, 0.7478], ["Si", "2a", 0.7453, 0.3321, 0.251], ["O", "2a", 0.036, 0.1756, 0.473], ["O", "2a", 0.4001, 0.3614, 0.2317], ["O", "2a", 0.6331, 0.2065, 0.0235], ["O", "2a", 0.8987, 0.3979, 0.772]], "relaxed_in": "r²SCAN+U (U = 2.5 eV on Fe)", "starting_structure": "a calculated one from the Materials Project"}, "values": {"neel_temperature_K": 16, "mean_field_temperature_K": 27, "curie_weiss_temperature_K": -25, "model_keeps_the_order": true, "magnon_bandwidth_meV": 2.8, "fastest_magnon_speed_km_per_s": 2.1, "slowest_magnon_speed_km_per_s": 0.36, "mean_spins_with_what_they_induce_μB": {"Fe": 5.0}, "chief_couplings": [{"pair": "Fe–Fe", "distance_Å": 4.33, "neighbours": 2, "spins": "opposed", "J_meV": -0.44}, {"pair": "Fe–Fe", "distance_Å": 4.97, "neighbours": 2, "spins": "opposed", "J_meV": -0.59}, {"pair": "Fe–Fe", "distance_Å": 5.42, "neighbours": 2, "spins": "opposed", "J_meV": 0.03}, {"pair": "Fe–Fe", "distance_Å": 5.54, "neighbours": 2, "spins": "parallel", "J_meV": 0.12}, {"pair": "Fe–Fe", "distance_Å": 6.04, "neighbours": 2, "spins": "opposed", "J_meV": -2.31}]}, "ground_state": {"method": "r²SCAN+U", "program": "dft", "energy_above_hull_meV_per_atom": 82, "magnetic_order": "antiferromagnetic"}, "notes_on_the_results": {"notes": ["They are fitted to E = −Σ J e·e over pairs of unit vectors, so a positive J favours parallel spins. There are 7 couplings, out to 6.0 Å, which take in those of longer bonds. Of the couplings, 2 are too small to tell from none, and taken as none. The fit misses the energies by 0.02 meV per spin, where those energies span 6.9 meV per spin.", "All of one atom's couplings add up to: Fe +6.87 meV. In such a sum each counts as positive where it favours this order. In the model, parallel spins lie 6.6 meV per spin above this order, with the structure held.", "In the model this order is stable against every small turn, so no spiral, canting or other order lies lower.", "The remaining notes are on the crystal's structure and ground state.", "Another structure of this formula, one from the Materials Project in space group R3, lies 62 meV per atom below the crystal."]}, "run_times": {"this_property": ["r²SCAN+U single point, 8 runs (28 atoms, spin-polarised): from 11 s (32 k-points) to 16 s (36 k-points) on 16 vCPUs (AMD EPYC), summing to 1.7 min.", "r²SCAN+U single point, 9 runs (spin-polarised): from 20 s (14 atoms, 54 k-points) to 54 s (28 atoms, 24 k-points) on 4 vCPUs (AMD EPYC), summing to 5.9 min.", "UppASD, classical Heisenberg Monte Carlo temperature scan with the model's ground state and spin waves (4 spins and 20 couplings per cell, supercells of some thousands of spins): 19 s on 16 vCPUs (AMD EPYC).", "Together these used 55 vCPU-minutes."]}}